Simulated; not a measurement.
{"material": "amorphous La₀.₇Y₀.₃O₁.₂₉N₀.₁₄ on 4H-SiC", "family": "amorphous insulators on GaN and silicon carbide", "design": {"channel": "4H-SiC", "host": "La", "guest": "Y", "share": 0.3, "nitrogen": 0.1}, "what": "one cell of amorphous La₀.₇Y₀.₃O₁.₂₉N₀.₁₄", "formula": "La28Y12N6O51", "method": "Quenched from the melt with the learned potential PET-MAD, which also gave the vibrations, and relaxed with its cell in r²SCAN (our DFT code). The gap with vibrations is from one snapshot, so its difference from the gap at rest is noisy. A gap is at Γ. It passes over one filled level for every 20 anions, and up to as many empty ones that are spread over fewer than ten atoms. The optical permittivity is from r²SCAN in VASP.", "check_against_measurements": {"summary": "Barriers for holes were compared with 18 photoemission values from three groups, mostly of simple oxides on GaN. A change of insulator within one group's values was 0.63 eV off, against 1.03 eV for predicting no change, but among the metal oxides alone it was hardly better than predicting no change. Barriers for electrons failed the same check (1.6 eV off, no better than no change), and oxynitrides, the interface's own dipole and the other properties are unchecked.", "properties": {"barrier for holes": {"bar": "missed, with an error in a change of 0.63 eV, where 0.5 was allowed and predicting no change gives 1.03", "least_change_taken_as_resolved": "0.65 eV"}}, "failed": {"barrier for electrons": "an error in a change of 1.63 eV, against a bar of 0.50 and 1.60 for predicting no change"}}, "known_limit": "Against 12 measured cases on GaN and SiC, ten of this method's conduction edges were within about 0.8 eV, as often high as low. MgO's was about 3 eV too low, and that of an oxide of Al and Ti 1.5 eV too high. So a change in the barrier for electrons between insulators was no better than predicting none.", "caveats": ["By our own rule, a cell is partly crystallised if its cations' strongest Bragg peak is over half a perfect crystal's. Glassy ones have 0.15 to 0.4 of it, and some lie between.", "The hybrid's gaps of these glasses can miss those of real films by about 2 eV either way. Silica's is 9.9 eV against a measured 8.9 (Afanas'ev and Stesmans, 2000), and MgO's barriers on GaN are 2.3 eV for holes and 0.1 for electrons, against a measured 1.2 and 2.8 (Supardan and colleagues, 2019)."], "quench_ps": 13.8, "partly_crystallised": false, "density_g_cm3": 5.708, "optical_permittivity_zz": 4.482, "gap_ev": {"r2scan": 2.369, "hse06": 3.12, "dielectric_dependent_pbe0": 3.656, "dielectric_dependent_pbe0_with_vibrations": 3.382}, "cations": {"La": {"anions_around": 6.036, "median_bond_angstrom": 2.457}, "Y": {"anions_around": 5.917, "median_bond_angstrom": 2.307}}, "largest_force_left_ev_angstrom": 0.026, "structure_from_learned_potential": {"lattice_angstrom": [[12.054, 0.0, 0.0], [0.0, 12.054, 0.0], [0.0, 0.0, 12.054]], "sites_fractional": [["O", 0.3221, 0.1176, 0.8741], ["Y", 0.31, 0.0349, 0.4047], ["N", 0.9806, 0.4281, 0.7141], ["O", 0.449, 0.8196, 0.0263], ["La", 0.5767, 0.1242, 0.5514], ["Y", 0.7493, 0.8576, 0.9599], ["N", 0.6544, 0.1952, 0.735], ["La", 0.2288, 0.7893, 0.653], ["O", 0.1878, 0.7579, 0.2919], ["O", 0.3845, 0.4468, 0.6583], ["La", 0.9666, 0.5468, 0.5561], ["O", 0.3561, 0.1943, 0.3266], ["Y", 0.0631, 0.2933, 0.5952], ["O", 0.6692, 0.9636, 0.6115], ["O", 0.6094, 0.4153, 0.2783], ["La", 0.5402, 0.3561, 0.7394], ["La", 0.9266, 0.7035, 0.1169], ["La", 0.0898, 0.9441, 0.114], ["O", 0.5818, 0.2914, 0.0256], ["La", 0.5023, 0.7747, 0.448], ["O", 0.5747, 0.556, 0.0797], ["O", 0.3588, 0.6861, 0.8174], ["Y", 0.7031, 0.4317, 0.0435], ["La", 0.3395, 0.9303, 0.9098], ["N", 0.6922, 0.7823, 0.3783], ["O", 0.6314, 0.7487, 0.8764], ["O", 0.1194, 0.6577, 0.7819], ["O", 0.0733, 0.6198, 0.0345], ["O", 0.53, 0.3133, 0.5429], ["Y", 0.4959, 0.6573, 0.9546], ["Y", 0.5767, 0.8713, 0.7423], ["O", 0.7871, 0.4339, 0.8854], ["La", 0.9228, 0.1925, 0.0626], ["N", 0.702, 0.1897, 0.4005], ["N", 0.6017, 0.7239, 0.627], ["O", 0.1179, 0.1265, 0.0625], ["O", 0.7179, 0.0734, 0.1109], ["O", 0.349, 0.6791, 0.5443], ["O", 0.1696, 0.0136, 0.2837], ["Y", 0.2214, 0.6639, 0.9416], ["La", 0.2543, 0.0783, 0.6892], ["La", 0.9883, 0.8023, 0.8223], ["La", 0.6827, 0.3873, 0.46], ["O", 0.9704, 0.2029, 0.2649], ["O", 0.1651, 0.9167, 0.7905], ["O", 0.8594, 0.6798, 0.6281], ["Y", 0.4573, 0.6154, 0.6796], ["O", 0.1522, 0.4528, 0.5374], ["La", 0.7724, 0.923, 0.2713], ["La", 0.2068, 0.4788, 0.7257], ["O", 0.6515, 0.9843, 0.8741], ["O", 0.8195, 0.8666, 0.7691], ["O", 0.079, 0.5121, 0.2749], ["O", 0.401, 0.9163, 0.725], ["O", 0.3248, 0.4462, 0.3409], ["O", 0.4671, 0.659, 0.2898], ["O", 0.9543, 0.8628, 0.2361], ["La", 0.4328, 0.4537, 0.1875], ["La", 0.3365, 0.3182, 0.4838], ["O", 0.3819, 0.1232, 0.556], ["O", 0.5522, 0.5351, 0.8182], ["O", 0.9392, 0.8833, 0.9932], ["La", 0.6305, 0.2119, 0.2154], ["O", 0.7422, 0.7892, 0.132], ["O", 0.2055, 0.9438, 0.534], ["Y", 0.1626, 0.4789, 0.1166], ["O", 0.2147, 0.83, 0.028], ["La", 0.8074, 0.0517, 0.7284], ["Y", 0.8213, 0.3222, 0.7415], ["O", 0.1957, 0.4635, 0.9153], ["Y", 0.6592, 0.1522, 0.932], ["O", 0.8352, 0.1774, 0.8854], ["O", 0.7852, 0.3046, 0.1441], ["O", 0.0947, 0.7089, 0.5186], ["La", 0.2174, 0.596, 0.4006], ["O", 0.1539, 0.209, 0.4611], ["La", 0.9778, 0.4937, 0.908], ["O", 0.3268, 0.5972, 0.0804], ["La", 0.921, 0.4047, 0.252], ["O", 0.1896, 0.2671, 0.7226], ["O", 0.8868, 0.3802, 0.4533], ["O", 0.8777, 0.9496, 0.4533], ["O", 0.421, 0.9108, 0.3418], ["La", 0.8902, 0.1533, 0.4315], ["La", 0.1733, 0.2128, 0.2523], ["La", 0.3504, 0.7853, 0.1903], ["La", 0.6582, 0.6416, 0.2383], ["O", 0.7055, 0.4367, 0.655], ["La", 0.0684, 0.8684, 0.4033], ["O", 0.2773, 0.3335, 0.116], ["O", 0.8152, 0.5468, 0.1602], ["O", 0.9135, 0.1883, 0.6285], ["Y", 0.7665, 0.8141, 0.5477], ["La", 0.213, 0.258, 0.9488], ["O", 0.8702, 0.6733, 0.9173], ["La", 0.7334, 0.6134, 0.7671], ["N", 0.0218, 0.3636, 0.0623]]}, "structure_after_r2scan": {"lattice_angstrom": [[12.12, -0.762, 0.194], [-0.762, 12.078, 0.233], [0.194, 0.233, 11.692]], "sites_fractional": [["O", 0.3302, 0.1688, 0.8273], ["Y", 0.3274, 0.0445, 0.3773], ["N", 0.9807, 0.4353, 0.7203], ["O", 0.4368, 0.8138, 0.9294], ["La", 0.5571, 0.1068, 0.5971], ["Y", 0.7701, 0.829, 0.9641], ["N", 0.6276, 0.189, 0.7736], ["La", 0.2566, 0.7968, 0.6321], ["O", 0.2354, 0.7956, 0.2882], ["O", 0.3651, 0.4195, 0.649], ["La", 0.9577, 0.5531, 0.5627], ["O", 0.3805, 0.2118, 0.2946], ["Y", 0.0469, 0.3099, 0.5775], ["O", 0.684, 0.9682, 0.6242], ["O", 0.5412, 0.4342, 0.3457], ["La", 0.4873, 0.3173, 0.7727], ["La", 0.94, 0.6793, 0.129], ["La", 0.1014, 0.9494, 0.099], ["O", 0.5679, 0.2594, 0.0611], ["La", 0.5166, 0.8099, 0.4474], ["O", 0.5626, 0.5219, 0.0867], ["O", 0.3619, 0.6446, 0.7909], ["Y", 0.7, 0.4137, 0.0668], ["La", 0.3557, 0.9801, 0.8685], ["N", 0.6906, 0.7786, 0.39], ["O", 0.6368, 0.718, 0.8972], ["O", 0.1354, 0.6763, 0.7693], ["O", 0.0932, 0.6416, 0.0188], ["O", 0.5342, 0.3079, 0.5776], ["Y", 0.4827, 0.6194, 0.948], ["Y", 0.5712, 0.846, 0.7736], ["O", 0.7784, 0.4288, 0.8976], ["La", 0.9034, 0.1898, 0.0906], ["N", 0.6754, 0.1772, 0.4295], ["N", 0.6094, 0.7212, 0.6434], ["O", 0.0877, 0.1343, 0.0637], ["O", 0.7246, 0.0546, 0.1455], ["O", 0.3623, 0.6727, 0.5327], ["O", 0.1757, 0.0312, 0.276], ["Y", 0.2469, 0.7099, 0.9258], ["La", 0.217, 0.1061, 0.6481], ["La", 0.9965, 0.7951, 0.8053], ["La", 0.6825, 0.3755, 0.4666], ["O", 0.9647, 0.2007, 0.2882], ["O", 0.1921, 0.9251, 0.7749], ["O", 0.8788, 0.6953, 0.6437], ["Y", 0.466, 0.5895, 0.6582], ["O", 0.1403, 0.4743, 0.5245], ["La", 0.7969, 0.9037, 0.2679], ["La", 0.2032, 0.4992, 0.7144], ["O", 0.6694, 0.9644, 0.8998], ["O", 0.8299, 0.8648, 0.7685], ["O", 0.0652, 0.5596, 0.2546], ["O", 0.4325, 0.9272, 0.6923], ["O", 0.2721, 0.4332, 0.2896], ["O", 0.4687, 0.7057, 0.2877], ["O", 0.9742, 0.8406, 0.2335], ["La", 0.4259, 0.3793, 0.1763], ["La", 0.3695, 0.3323, 0.4693], ["O", 0.3745, 0.1389, 0.5339], ["O", 0.5364, 0.5052, 0.8157], ["O", 0.9555, 0.8824, 0.982], ["La", 0.6039, 0.1526, 0.2474], ["O", 0.7552, 0.7646, 0.1416], ["O", 0.216, 0.9496, 0.517], ["Y", 0.176, 0.4924, 0.1092], ["O", 0.2501, 0.8775, 0.0206], ["La", 0.8093, 0.0481, 0.7572], ["Y", 0.8076, 0.324, 0.7496], ["O", 0.1824, 0.4611, 0.9076], ["Y", 0.653, 0.1351, 0.9547], ["O", 0.8254, 0.1866, 0.9054], ["O", 0.7644, 0.2928, 0.1829], ["O", 0.1129, 0.7108, 0.5067], ["La", 0.226, 0.6055, 0.3795], ["O", 0.1665, 0.2182, 0.4747], ["La", 0.9809, 0.4968, 0.912], ["O", 0.3279, 0.6233, 0.0649], ["La", 0.9238, 0.4059, 0.2645], ["O", 0.1415, 0.2581, 0.7229], ["O", 0.8985, 0.3695, 0.4647], ["O", 0.8942, 0.9425, 0.4526], ["O", 0.4695, 0.9665, 0.3141], ["La", 0.8558, 0.1367, 0.4488], ["La", 0.1598, 0.2226, 0.2571], ["La", 0.3797, 0.8156, 0.1668], ["La", 0.6339, 0.6255, 0.256], ["O", 0.7457, 0.4533, 0.6386], ["La", 0.0767, 0.8674, 0.4007], ["O", 0.2641, 0.3302, 0.0856], ["O", 0.7974, 0.5308, 0.1925], ["O", 0.8922, 0.1928, 0.6351], ["Y", 0.7735, 0.8181, 0.5696], ["La", 0.1776, 0.2645, 0.9248], ["O", 0.8727, 0.6671, 0.9208], ["La", 0.7307, 0.5984, 0.7762], ["N", 0.0093, 0.3737, 0.0791]]}, "run_times": ["r²SCAN and HSE06 on the channel's crystal in our DFT code (8 atoms): 8 s on 16 vCPUs (Intel Xeon).", "melt, quench and vibrations of the glass with PET-MAD, 6 runs (97 atoms): 717 to 2,381 s each on 4 vCPUs (AMD EPYC, Intel Xeon).", "r²SCAN relaxation of the glass in our DFT code, 6 runs (97 atoms): 294 to 892 s each on 16 vCPUs (AMD EPYC, Intel Xeon).", "levels of the glass in our DFT code, once with HSE06 and twice with dielectric-dependent PBE0, 6 runs (97 atoms): 298 to 905 s each on 16 vCPUs (AMD EPYC, Intel Xeon).", "melt and quench of the insulator on the channel with PET-MAD, 10 runs (267 atoms): 892 to 1,541 s each on 16 vCPUs (AMD EPYC, Intel Xeon).", "r²SCAN relaxation of the stack in our DFT code, 10 runs (363 atoms): 247 to 696 s each on 16 vCPUs (AMD EPYC, Intel Xeon)."]}